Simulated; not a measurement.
{"material": "amorphous Hf₀.₉La₀.₁O₁.₆₇N₀.₁₉ on 3C-SiC", "family": "amorphous insulators on silicon, germanium and other cubic channels", "design": {"channel": "3C-SiC", "host": "Hf", "guest": "La", "share": 0.1, "nitrogen": 0.1}, "what": "band alignment of amorphous Hf₀.₉La₀.₁O₁.₆₇N₀.₁₉ and 3C-SiC(001), as the mean of 10 stacks", "method": "A stack is periodic, with two abrupt interfaces on 3C-SiC(001), and has no native oxide, interlayer, hydrogen or fixed charge. Both of the channel's faces end in Si. The insulator has just enough extra anions to take the electrons of the faces' cut bonds. The insulator was melted and quenched between the faces by the learned potential PET-MAD, with every mass set to 25 u, under restraints that keep the channel whole, its back bonds free of anions, the anions apart and the film unpolarised. Then r²SCAN relaxed it for up to about eight steps at one k-point, with the channel's inner planes held, and lined up the two sides by the potentials at their atoms. The insulator's edges are medians over 6 cells of the glass alone, which PET-MAD quenched and r²SCAN relaxed. They are from PBE0 with 1/ε∞ of exact exchange, in one snapshot of PET-MAD's zero-point and 300 K vibrations. The channel's edges are HSE06's at r²SCAN's lattice, with the valence edge raised as spin–orbit coupling raises r²SCAN's. The code is our DFT code, but for the channel's lattice and spin–orbit shift and the glass's ε∞, which are VASP's. The optical permittivity is from r²SCAN in VASP.", "check_against_measurements": {"summary": "This method failed its check, against internal photoemission from one group on 12 channels and photoemission from seven groups on silicon. Between channels, a change in the insulator's conduction edge over the channel's valence edge was 0.68 eV off (root mean square), where 0.5 was allowed and predicting no change gives 0.70. A change of insulator was 0.69 eV off for electrons, against 0.64, and 0.87 for holes, against 0.92. Without silica, both were about twice as far off as predicting no change. Against internal photoemission, the conduction edges of insulators other than silica lay 0.5 eV too low on silicon, on average, and 0.5 eV too high on germanium. Barriers for holes were 0.7 eV too high on average, and Al₂O₃'s and HfO₂'s on silicon 0.9 to 2.3 eV too high. Nine of the alloy channels weren't compared, SiGe among them. The channel's gap, which the barrier for electrons subtracts, is unchecked, as are the density, the permittivity and the bonds.", "properties": {}}, "caveats": ["The potential feels no long-range field, and it sets where the ions near the interface end up, and so the interface's dipole. Melting eight pairs again in r²SCAN moved their mean barriers by up to 0.7 eV, and the standard errors leave that out.", "A stack has a gap if r²SCAN gives it over 0.3 eV at its one k-point. The others are averaged in, and the mean is unsound if they are the majority.", "By our own rule, a cell is partly crystallised if its cations' strongest Bragg peak is over half a perfect crystal's. Glassy ones have 0.15 to 0.4 of it, and some lie between.", "The hybrid's gaps of these glasses can miss those of real films by about 2 eV either way. Silica's is 9.9 eV against a measured 8.9 (Afanas'ev and Stesmans, 2000)."], "percent_of_stacks_with_a_gap": 100.0, "channel_gap_ev": 2.221, "values": {"electron_barrier_ev": 2.077, "hole_barrier_ev": 0.805, "insulator_gap_ev": 5.104, "density_g_cm3": 8.786, "optical_permittivity": 4.426}, "standard_errors_of_sampling": {"electron_barrier_ev": 0.089, "hole_barrier_ev": 0.102, "insulator_gap_ev": 0.081, "density_g_cm3": 0.059, "optical_permittivity": 0.056}, "standard_deviation_between_stacks_ev": 0.247, "with_the_glass_edges_from": {"r2scan": {"electron_barrier_ev": 1.609, "hole_barrier_ev": 0.054}, "hse06": {"electron_barrier_ev": 1.987, "hole_barrier_ev": 0.565}, "dielectric_dependent_pbe0_at_rest": {"electron_barrier_ev": 2.275, "hole_barrier_ev": 0.855}}, "partly_crystallised_but_counted_with_the_rest": {"stacks": "1 of 10", "cells_of_the_glass": "0 of 6"}, "definitions": "The barrier for holes is the channel's valence edge less the insulator's, and that for electrons is the insulator's conduction edge less the channel's. By our own rule, the glass's valence edge passes over one filled level for every 20 anions, which in oxides usually puts it 0.2 to 0.7 eV under the highest, and with nitrogen can put it further. Its conduction edge passes over up to as many empty levels that are spread over fewer than ten atoms.", "run_times": ["r²SCAN and HSE06 on the channel's crystal in our DFT code (8 atoms): 9 s on 16 vCPUs (AMD EPYC).", "melt, quench and vibrations of the glass with PET-MAD, 6 runs (100 atoms): 1,601 to 2,308 s each on 4 vCPUs (AMD EPYC).", "r²SCAN relaxation of the glass in our DFT code, 6 runs (100 atoms): 247 to 992 s each on 16 vCPUs (Intel Xeon).", "levels of the glass in our DFT code, once with HSE06 and twice with dielectric-dependent PBE0, 6 runs (100 atoms): 444 to 2,434 s each on 16 vCPUs (AMD EPYC, Intel Xeon).", "melt and quench of the insulator on the channel with PET-MAD, 10 runs (229 atoms): 585 to 1,123 s each on 16 vCPUs (AMD EPYC, Intel Xeon).", "r²SCAN relaxation of the stack in our DFT code, 10 runs (229 atoms): 126 to 320 s each on 16 vCPUs (AMD EPYC, Intel Xeon)."]}